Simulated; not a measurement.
{"formula": "ZrTiIr2Bi2", "space_group": "Pm", "property": "orbital make-up of the electronic states", "method": {"name": "r²SCAN, with Löwdin's projections of the states", "program": "our DFT code", "known_error": "In our tests on 61 crystals, our DFT code and VASP agreed within 0.05 eV on a centre and 1 point on a share nine times in ten, but another choice of orbitals often changes a share by 10 to 60% of itself, and typically moves a centre by 0.1 eV, or by 0.3 for an early metal's d and 0.7 for a metal's p."}, "notes": ["Our DFT code projects the states on free atoms' orbitals, made orthogonal by Löwdin's method, and our own script averages over energy, so counts and shares are approximate.", "A shell's centre is the mean energy of the middle 80% of its filled states, over all its element's atoms, and its marks are the means around their 10% and 90% points. Its count includes its share of the bonds, so a formally empty shell has one too.", "Energies are from the valence-band top, and states are counted down to −12 eV, or −17 for Zr 4d, Ti 3d, Bi 6s and Bi 6p. A shell may have gaps between its marks, so its centre is a mean and needn't be a level. Weight in a distant band can pull a mark far out, and the centre too.", "The shares of the highest filled and the lowest empty state are means over any states that are degenerate with them. Those within 0.3 eV can differ, since a flatter band nearby can outweigh that state.", "These states are calculated without spin–orbit coupling, which would split Bi 6p and Ir 5d."], "caution": "Some of these results are doubtful; see the notes after them.", "structure": {"cell": {"a": 8.989, "b": 4.499, "c": 13.483, "beta": 109.46}, "sites": [["Zr", "1a", 0, 0, 0], ["Zr", "1a", 0.2502, 0, 0.501], ["Zr", "1a", 0.5015, 0, 0], ["Zr", "1b", 0.3767, 0.5, 0.2512], ["Ti", "1a", 0.7536, 0, 0.5036], ["Ti", "1b", 0.1247, 0.5, 0.75], ["Ti", "1b", 0.6269, 0.5, 0.75], ["Ti", "1b", 0.8771, 0.5, 0.2538], ["Ir", "1a", 0.0608, 0, 0.6283], ["Ir", "1a", 0.3147, 0, 0.1255], ["Ir", "1a", 0.5683, 0, 0.6267], ["Ir", "1a", 0.8142, 0, 0.1296], ["Ir", "1b", 0.1828, 0.5, 0.3753], ["Ir", "1b", 0.4378, 0.5, 0.8705], ["Ir", "1b", 0.6947, 0.5, 0.3798], ["Ir", "1b", 0.9348, 0.5, 0.8715], ["Bi", "1a", 0.1233, 0, 0.2509], ["Bi", "1a", 0.3757, 0, 0.7486], ["Bi", "1a", 0.6315, 0, 0.2556], ["Bi", "1a", 0.8749, 0, 0.7498], ["Bi", "1b", 0.2494, 0.5, 0.9965], ["Bi", "1b", 0.5049, 0.5, 0.5027], ["Bi", "1b", 0.751, 0.5, 0.0014], ["Bi", "1b", 0.9999, 0.5, 0.5044]], "relaxed_in": "r²SCAN", "starting_structure": "a calculated one from the Open Quantum Materials Database"}, "values": {"filled_shells": {"Zr 4d": {"electrons_per_atom": 3.0, "centre_eV": -2.21, "lower_mark_eV": -5.7, "upper_mark_eV": -0.4}, "Ti 3d": {"electrons_per_atom": 2.8, "centre_eV": -1.61, "lower_mark_eV": -4.3, "upper_mark_eV": -0.3}, "Ir 5d": {"electrons_per_atom": 8.1, "centre_eV": -2.75, "lower_mark_eV": -4.4, "upper_mark_eV": -1.3}, "Bi 6s": {"electrons_per_atom": 1.6, "centre_eV": -11.6, "lower_mark_eV": -12.1, "upper_mark_eV": -7.7}, "Bi 6p": {"electrons_per_atom": 3.5, "centre_eV": -3.5, "lower_mark_eV": -5.6, "upper_mark_eV": -0.7}}, "shares_within_0.3_eV_of_the_valence_band_top_percent": {"Ti 3d": 40, "Zr 4d": 27, "Bi 6p": 14, "Ir 5d": 12, "the rest": 7}, "shares_within_0.3_eV_of_the_conduction_band_bottom_percent": {"Bi 6s": 38, "Ti 3d": 10, "Ir 5d": 5, "Zr 4d": 4, "the rest": 43}, "shares_of_the_highest_filled_state_percent": {"Ti 3d": 53, "Zr 4d": 34, "Bi 6p": 6, "the rest": 7}, "shares_of_the_lowest_empty_state_percent": {"Bi 6s": 47, "the rest": 52}}, "ground_state": {"method": "r²SCAN", "program": "our DFT code", "energy_above_hull_meV_per_atom": 48, "magnetic_order": "none"}, "notes_on_the_results": {"notes": ["The rest of the states lies in shells that aren't named, such as most elements' outer s, or in no orbital, as between the atoms. At the conduction-band bottom it is so large that the named shells are a poor description. Most metals' empty p shells aren't projected on, so their neighbours' counts and shares take in part of that weight.", "The remaining notes are on the crystal's structure and ground state.", "The ground state's band edges weren't searched for again with spin–orbit coupling, so its gap with that may be too wide.", "Spin–orbit coupling narrows the gap in r²SCAN little, if at all. In our tests on such compounds of Pb, Bi or Po, that gap was typically 20 to 30% narrower than HSE06's, which may itself be too wide."]}, "run_times": {"this_property": ["Our DFT code, r²SCAN single point with density of states (24 atoms, 84 k-points, 455-point k-mesh for the density of states): 6.3 min on 16 vCPUs (Intel Xeon)."]}}